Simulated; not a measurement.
{"formula": "I", "space_group": "Immm", "property": "plasma frequency and Fermi velocity", "method": {"name": "r²SCAN+rVV10", "program": "The DFT code and BoltzTraP2 26.3.1", "known_error": "In our tests on 28 metals, its plasma frequencies missed the measured ones by 13% in the median and were mostly too high, most of all in the magnets Fe and FeSn, at 1.7 and 2.6 times the measured."}, "notes": ["BoltzTraP2 interpolated the bands from 2084 irreducible k-points. The sums over the Fermi surface are at 300 K, without spin–orbit coupling. The plasma frequency is Drude's, unscreened. All electrons are taken to have one mean free path λ, which isn't calculated. Correlations that make electrons heavier are left out."], "values": {"plasma_frequency_eV": 6.64, "rms_fermi_velocity_1e5_m_per_s": 12.1, "resistivity_times_mean_free_path_1e-16_ohm_m2": 15.4, "lowest_plasma_frequency_eV": 0.52, "highest_plasma_frequency_eV": 10.59, "resistivity_times_mean_free_path_along_best_axis_1e-16_ohm_m2": 7.21, "resistivity_times_mean_free_path_along_worst_axis_1e-16_ohm_m2": null}, "structure": {"cell": {"a": 2.941, "b": 3.754, "c": 7.285}, "sites": [["I", "2a", 0, 0, 0]], "relaxed_in": "r²SCAN+rVV10", "starting_structure": "a calculated one from the Materials Project"}, "ground_state": {"method": "r²SCAN+rVV10", "program": "dft", "energy_above_hull_meV_per_atom": 88, "magnetic_order": "none"}, "notes_on_the_results": {"notes": ["The plasma frequency is 10.59 eV along a, 4.43 along b and 0.52 along c, with a root mean square of 6.64. On their own k-mesh, these sums have 0.46 states per eV and atom at the Fermi level.", "The resistivity times λ is 7.21 × 10⁻¹⁶ Ω m² along a, 18.1 along b and 1300 along c, with a harmonic mean of 15.4. A product of over 999 isn't given as a value, since it is only rough, and the k-mesh's noise can make it far too low.", "The remaining notes are on the crystal's structure and ground state.", "Another structure of this formula, in space group Cmce, made of separate I₂ molecules, lies 87 meV per atom below the crystal."]}, "run_times": {"this_property": ["r²SCAN+rVV10 single point with band energies, 5 runs (1 atom, 1,176 k-points): from 7 s (bands at 308 k-points) to 15 s (bands at 2,084 k-points) on 4 vCPUs (AMD EPYC), summing to 54 s.", "BoltzTraP2, band interpolation and Boltzmann transport, 3 runs (1 atom, 2 bands): from 5 s (308 irreducible k-points) to 22 s (2,084 irreducible k-points) on 4 vCPUs (AMD EPYC), summing to 34 s.", "Together these used 5.9 vCPU-minutes."]}}